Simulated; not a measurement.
{"formula": "BaSr2Sn3O9", "space_group": "C2", "property": "relaxed structure and formation energy", "method": {"name": "r²SCAN", "program": "dft", "known_error": "On oxides and halides in our tests, it missed measured formation enthalpies by 0.07 eV per atom and volumes by 1% on average. Its competing phases and elements may have used any of our builds. Put on one zero, their energies agreed within 0.13 meV per atom in nine of ten, but about one magnetic run in fifty ended in another state."}, "notes": ["A learned potential took the relaxation's first steps, and DFT finished it. No distortion of lower symmetry was looked for, except any that an order of spins or orbitals brings, so the crystal may be unstable against one.", "The values with spin–orbit coupling rest on a further run, with no atom moved. All the others leave it out.", "The hull is built from a list of measured and predicted phases of these elements, in the same method. Most of those were relaxed by a learned potential and then loosely by DFT, which in a few left the potential's cell as it was.", "A label such as Sr1 counts that element's sites, in the structure's order.", "The formation energy is relative to bcc Ba, fcc Sr (ferromagnetic in r²SCAN, unlike the real metal; the moments lower that metal by about 8 meV per Sr atom), grey Sn and O₂ molecules.", "Our list of phases has no other structure of this formula, so none was compared.", "The relaxed crystal is itself among the listed phases, one from the Materials Project.", "The gap of an oxide of Zn, Cd, In or tetravalent Sn in r²SCAN is often half the real one."], "values": {"formation_energy_eV_per_atom": -2.464, "energy_above_hull_meV_per_atom": 11, "cohesive_energy_eV_per_atom": 5.2, "band_gap_eV": 2.26, "gap_is_direct": false, "least_direct_gap_eV": 2.31, "density_g_per_cm3": 6.63, "volume_Å3_per_atom": 13.56, "magnetic_order": "none", "formation_energy_with_spin_orbit_eV_per_atom": -2.459, "band_gap_with_spin_orbit_eV": 2.27, "least_direct_gap_with_spin_orbit_eV": 2.32, "dimensions_of_bonding": 3, "is_polar": true, "nearest_neighbours_Å": {"Sn–O": 2.05, "Sr–O": 2.53, "Ba–O": 2.66}, "neighbours": {"Ba": "12 O at 2.66 to 3.13 Å [BaO₁₂ cuboctahedron]", "Sr1, Sr2 and Sr3": "12 O at 2.53 to 3.27 Å [distorted SrO₁₂ cuboctahedron]", "Sn1, Sn2 and Sn3": "6 O at 2.05 to 2.07 Å [SnO₆ octahedron, angles 86 to 93°]", "O1": "2 Sn at 2.06 Å (158° apart) and 3 Sr (1 at 2.53 and 2 at 2.89 Å)", "O2, O4, O5 and O10": "2 Sn at 2.06 to 2.07 Å (161 to 168° apart), 2 Sr (1 at 2.58 to 2.69 and 1 at 3.09 to 3.21 Å) and 2 Ba at 2.76 to 3.02 Å", "O3": "2 Sn at 2.06 Å (163° apart), 3 Sr (1 at 2.61, 1 at 2.70 and 1 at 3.16 Å) and 1 Ba at 3.07 Å", "O6": "2 Sn at 2.06 Å (165° apart), 3 Sr (1 at 2.61, 1 at 2.97 and 1 at 3.16 Å) and 1 Ba at 2.80 Å", "O7": "2 Sn at 2.05 and 2.06 Å (166° apart), 2 Ba at 2.66 and 3.13 Å and 2 Sr at 2.90 and 2.91 Å", "O8": "2 Sn at 2.06 Å (158° apart), 2 Sr at 2.55 and 2.88 Å and 1 Ba at 2.93 Å", "O9": "2 Sn at 2.06 Å (162° apart) and 4 Sr (2 at 2.60 to 2.69 and 2 at 3.04 to 3.17 Å)"}, "shortest_distances_of_other_pairs_Å": {"Sr–Sn": 3.47, "Ba–Sn": 3.53}, "lowest_mixture_of_other_formulas": [{"formula": "SrSnO3", "space_group": "Pnma", "share_of_atoms": 0.667, "formation_energy_eV_per_atom": -2.482, "structure_is_from": "the Materials Project"}, {"formula": "BaSnO3", "space_group": "Pm-3m", "share_of_atoms": 0.333, "formation_energy_eV_per_atom": -2.463, "structure_is_from": "the Materials Project"}], "energy_above_that_mixture_meV_per_atom": 11}, "structure": {"cell": {"a": 9.973, "b": 5.794, "c": 14.083, "beta": 90.25}, "sites": [["Ba", "4c", 0.1668, 0, 0.3327], ["Sr", "2a", 0, 0.4984, 0], ["Sr", "2b", 0, 0.5067, 0.5], ["Sr", "4c", 0.1668, 0.0087, 0.8353], ["Sn", "4c", 0.0004, 0.5018, 0.7523], ["Sn", "4c", 0.1664, 0.0024, 0.082], ["Sn", "4c", 0.1665, 0.001, 0.584], ["O", "2a", 0, 0.9348, 0], ["O", "2b", 0, 0.0611, 0.5], ["O", "4c", 0.0564, 0.2439, 0.1556], ["O", "4c", 0.0667, 0.7457, 0.6569], ["O", "4c", 0.0993, 0.2464, 0.6781], ["O", "4c", 0.1078, 0.7383, 0.1705], ["O", "4c", 0.1666, 0.4597, 0.3319], ["O", "4c", 0.1661, 0.5688, 0.8359], ["O", "4c", 0.2214, 0.2623, 0.9906], ["O", "4c", 0.229, 0.7417, 0.4938]], "relaxed_in": "r²SCAN", "before_relaxation": {"source": "a calculated one from the Materials Project", "space_group": "C2", "cell": {"a": 10.095, "b": 5.875, "c": 14.285, "beta": 90.23}, "sites": [["Ba", "4c", 0.1669, 0, 0.333], ["Sr", "2a", 0, 0.4946, 0], ["Sr", "2b", 0, 0.511, 0.5], ["Sr", "4c", 0.1664, 0.0121, 0.8352], ["Sn", "4c", 0.0004, 0.5025, 0.7526], ["Sn", "4c", 0.1664, 0.0019, 0.0817], ["Sn", "4c", 0.1666, 0.0015, 0.5843], ["O", "2a", 0, 0.925, 0], ["O", "2b", 0, 0.0702, 0.5], ["O", "4c", 0.0548, 0.2481, 0.1523], ["O", "4c", 0.0659, 0.7398, 0.6539], ["O", "4c", 0.1001, 0.2397, 0.6824], ["O", "4c", 0.1103, 0.7423, 0.1733], ["O", "4c", 0.1663, 0.4544, 0.3317], ["O", "4c", 0.1662, 0.5779, 0.8363], ["O", "4c", 0.2185, 0.2556, 0.9864], ["O", "4c", 0.2265, 0.7429, 0.4919]]}}, "notes_on_the_results": {"notes": ["Through its 12 O, Ba shares faces with 6 Sr and 8 Sn, and corners with 9 Ba and 3 Sr. Through its 12 O, Sr1 shares faces with 6 Sr and 8 Sn, and corners with 6 Ba and 6 Sr. Through its 12 O, Sr2 shares faces with 6 Ba and 8 Sn, and corners with 12 Sr. Through its 12 O, Sr3 shares faces with 3 Ba, 3 Sr and 8 Sn, and corners with 12 Sr. Through its 6 O, Sn1 shares faces with 3 Ba and 5 Sr, and corners with 6 Sn (Sn–O–Sn 158 to 168°). Through its 6 O, Sn2 shares faces with 1 Ba and 7 Sr, and corners with 6 Sn (Sn–O–Sn 158 to 165°). Through its 6 O, Sn3 shares faces with 4 Ba and 4 Sr, and corners with 6 Sn (Sn–O–Sn 161 to 168°).", "No moments survive from a start with parallel spins.", "The band gap is indirect, from the zone-boundary point k = (0.5, 0.5, 0) to Γ. The least direct gap lies at Γ. Here k is in the reciprocal axes of the conventional cell."]}, "run_times": {"relaxation_and_ground_state": ["The learned potential PET-MAD, first guess at the structure, which DFT may not use (30 atoms): 17 s on 4 vCPUs (Intel Xeon).", "r²SCAN single point, 3 runs (30 atoms): from 29 s (16 k-points) to 55 s (96 k-points) on 4 vCPUs, summing to 2.0 min.", "r²SCAN relaxation (30 atoms, 24 k-points, 5 steps): 2.1 min on 4 vCPUs (AMD EPYC 7R43).", "r²SCAN single point with band energies, 2 runs (30 atoms, 24 k-points): 48 s (bands at 49 k-points) and 2.2 min (bands at 43 k-points) on 4 vCPUs.", "r²SCAN+SOC single point with band energies (30 atoms, 16 k-points, bands at 9 k-points): 4 s on one H100 GPU.", "Together these used 29 vCPU-minutes and 4 s of an H100."]}}